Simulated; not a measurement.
{"formula": "Y3IrCu2Al3", "space_group": "P-62m", "property": "surface energy and work function", "of": {"face": "(1 1 -2 0)", "terminations": ["Al, with 2 Y at 0.15 Å beneath it as cut", "2 Al, with IrCu2 at 0.80 Å beneath it as cut"]}, "method": {"name": "r²SCAN on a slab", "program": "dft", "known_error": "In our r²SCAN tests, work functions were 0.2 eV too low on average and up to 0.7 (37 faces of 16 crystals), and five elements' mean surface energies within 21% of measurement; compounds' are untested."}, "notes": ["The surface stress is rough: in our test on one face of a metal, it went from 0.8 to 1.9 N/m with the mesh and the thickness.", "The slab's two sides differ, so its energy and stress are their means, and any pair of numbers is in the order of the terminations.", "The slab is bare and stoichiometric. A learned potential (PET-OMat) chose its cut and starting positions, from which r²SCAN relaxed it, with its middle held. A reconstruction may have been missed, and no other thickness was tried.", "The values leave out spin–orbit coupling."], "structure": {"cell": {"a": 6.968, "c": 4.129}, "sites": [["Y", "3f", 0.4176, 0, 0], ["Ir", "1a", 0, 0, 0], ["Cu", "2d", "1/3", "2/3", 0.5], ["Al", "3g", 0.7695, 0, 0.5]], "relaxed_in": "r²SCAN", "starting_structure": "a calculated one from the Open Quantum Materials Database", "slab": {"atoms": 27, "thickness_A": 10.5, "surface_cell": {"a": 4.13, "b": 12.07, "gamma": 90.0}}}, "values": {"mean_surface_energy_J_per_m2": 1.38, "work_function_eV": [3.19, 4.08], "mean_tensile_surface_stress_averaged_over_directions_N_per_m": 0.4, "outer_atoms_move_out_from_slab_middle_A": [{"Al": -0.13}, {"Al": -0.21}]}, "ground_state": {"method": "r²SCAN", "program": "dft", "energy_above_hull_meV_per_atom": 38, "magnetic_order": "none"}, "notes_on_the_results": {"notes": ["The cut breaks 20.1 Y–Al (3.21 to 3.26 Å), 8.0 Cu–Al (2.75 Å), 8.0 Y–Cu (2.94 Å), 8.0 Y–Y (3.62 Å) and 2.0 Y–Ir (2.91 Å) bonds per nm², for the two new faces together."]}, "run_times": {"this_property": ["The learned potential PET-OMat, first guess at the structure, which DFT may not use (9 atoms): 7 s on 4 vCPUs (AMD EPYC).", "The learned potential PET-OMat, screening and relaxations of candidate slabs, 3 runs (at most 112 atoms): from 19 s (1 face) to 3.9 min (11 faces) on 16 vCPUs, summing to 4.7 min.", "r²SCAN relaxation in a fixed cell, 3 runs (27 atoms, cell with vacuum): from 32 s (36 k-points, 5 steps) to 65 s (54 k-points, 4 steps) on 16 vCPUs (Intel Xeon), summing to 2.4 min.", "r²SCAN single point, 3 runs (27 atoms, cell with vacuum): from 23 s (70 k-points) to 75 s (112 k-points) on 16 vCPUs, summing to 2.2 min.", "r²SCAN single point, 3 runs (9 atoms): from 51 s (1,024 k-points) to 2.9 min (1,330 k-points) on 4 vCPUs (Intel Xeon), summing to 6.4 min.", "Together these used 2.9 vCPU-hours.", "These runs were for 3 cuts of its faces together."]}}